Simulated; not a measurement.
{"formula": "K2Ca(CO3)2", "space_group": "R-3m", "property": "the elastic constants, and the bulk, shear and Young's moduli, in a hybrid", "method": {"name": "small strains in a hybrid, starting from the crystal as relaxed in HSEsol", "program": "dft", "run_in": "HSEsol", "as_run": ["The DFT code strained the relaxed crystal in HSEsol. Its stresses are corrected for a coarse k-mesh by runs of r²SCAN."], "by_quantity": ["bulk modulus: HSEsol, Hill's mean"], "in_general": "The crystal is strained slightly along each independent direction, in the hybrid that relaxed it and its own magnetic order. Each cell's atoms are relaxed on a coarse k-mesh, and r²SCAN's change of stress on a fine one corrects for that, except in a magnetic or correlated insulator, or where a strain nearly closes r²SCAN's gap. The moduli are Hill's means at 0 K. The DFT code relaxes the crystal and each strained cell's atoms, and gives the stresses. Our own scripts combine them and fit the constants."}, "notes": ["The DFT code strained the relaxed crystal in HSEsol. Its stresses are corrected for a coarse k-mesh by runs of r²SCAN."], "caution": "Some of these results are doubtful; see the notes after them.", "structure": {"cell": {"a": 5.33, "c": 18.038}, "sites": [["K", "6c", 0, 0, 0.2083], ["Ca", "3a", 0, 0, 0], ["C", "6c", 0, 0, 0.4124], ["O", "18h", 0.1385, 0.8615, 0.5872]], "relaxed_in": "HSEsol", "starting_structure": "a measured one from the Crystallography Open Database"}, "values": {"bulk_modulus_in_GPa": 52, "shear_modulus_in_GPa": 25, "Young's_modulus_in_GPa": 64}, "notes_on_the_results": {"notes": ["Elastic constants in GPa (atoms relaxed under strains of about 1%, x along a and y in the plane of a and b): C₁₁ = 128, C₁₂ = 40.4, C₁₃ = 29.9, C₃₃ = 54.0, C₄₄ = 14.8, C₁₄ = −6.3.", "A polycrystal, by Hill's mean: bulk modulus 51.7 GPa, shear modulus 24.8 GPa, Young's modulus 64.2 GPa, Poisson's ratio 0.29. The crystal is so anisotropic that the mean is only a rough guide, since Reuss's and Voigt's bounds put the shear modulus between 21.0 and 28.7 GPa.", "Held at HSEsol's lattice and not its own, and with its atoms relaxed, r²SCAN gives a bulk modulus of 59.4 GPa and a shear modulus of 23.6 GPa."]}, "run_times": {"this_calculation": ["r²SCAN relaxation in a fixed cell for the elastic constants (11 atoms, 196 k-points, 5 steps): 9 s on 4 vCPUs (AMD EPYC).", "r²SCAN relaxation in a fixed cell for the elastic constants, 4 runs (11 atoms, 196 k-points, 6 steps): 6 to 12 s each on 16 vCPUs, summing to 35 s.", "HSEsol relaxation in a fixed cell for the elastic constants, 4 runs (11 atoms, 25 k-points): from 39 s (6 steps) to 3.3 min (9 steps) on 16 vCPUs, summing to 5.8 min.", "r²SCAN single point for the elastic constants, 8 runs (11 atoms): from 3 s (25 k-points) to 7 s (196 k-points) on 4 vCPUs (AMD EPYC), summing to 40 s.", "Together these used 1.8 vCPU-hours."]}}